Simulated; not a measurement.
{"formula": "Rb2SrInSb2", "space_group": "Ibam", "property": "optical response and colour of a metal", "method": {"name": "r²SCAN+rVV10", "program": "dft", "known_error": "In our tests on 21 metals, its reflectance near 633 nm missed the measured one by 4 percentage points in the median, but by 19 to 28 in copper, TiN and AuAl₂, and in an earlier test by 38 in VN."}, "notes": ["The spectrum is that of independent particles, without local fields or spin–orbit coupling. The free electrons' damping isn't calculated, but taken as 0.1 eV. The transitions between bands are smeared by 0.1 eV, and their lifetimes, which would smooth peaks and dips, are left out.", "A reflectance is a flat surface's at normal incidence, and the colour is that of its mirror reflection in daylight. They and ε are means over polarisations. The film is free-standing and has that mean ε, and the sunlight is AM1.5G. The sphere is far smaller than the wavelength, and a value for a range is a mean over photon energy. The dip is the lowest clear local minimum from 390 to 750 nm, and its place is only rough.", "The lowest plasmon is taken as the first energy at which ε₁ rises through zero with an ε₂ under 2, or under 5 if that zero is sharp. The strongest peak of energy loss can lie far higher."], "values": {"unscreened_plasma_energy_of_free_electrons_eV": 1.9, "least_unscreened_plasma_energy_over_polarisations_eV": 0.73, "polarisation_of_plasmon_and_onset": "along c", "lowest_plasmon_eV": 0.79, "interband_onset_eV": 0.87, "width_of_clear_window_above_plasmon_eV": 0.08, "reflectance_percent": {"450 nm": 31, "550 nm": 29, "633 nm": 35, "650 nm": 34}, "permittivity_at_633_nm": {"ε1": 7.6, "ε2": 9.6}, "dip_in_reflectance": {"wavelength_nm": 530, "reflectance_percent": 28}, "interband_ε2": {"0.5 eV": 1.3, "0.75 eV": 0.33, "1 eV": 3.1, "1.25 eV": 6.3, "1.5 eV": 5.1, "2 eV": 9.5, "3 eV": 8.5, "5 eV": 4.0}, "colour_CIELAB": {"L*": 63, "a*": 5, "b*": -1, "C*": 5}, "sunlight_absorbed_by_an_opaque_piece_percent": 68, "daylight_through_a_10_nm_film_percent": 51, "width_of_hyperbolic_range_eV": 0.44, "absorption_of_a_small_sphere_in_water_um2_per_um3": {"400 to 700 nm": 11, "700 to 1350 nm": 4.4}, "mean_interband_ε2_from_800_to_2500_nm": 3.3}, "structure": {"cell": {"a": 7.384, "b": 17.042, "c": 7.652}, "sites": [["Rb", "8j", 0.2329, 0.3211, 0], ["Sr", "4a", 0, 0, 0.25], ["In", "4b", 0.5, 0, 0.25], ["Sb", "8j", 0.2323, 0.6034, 0]], "relaxed_in": "r²SCAN+rVV10", "starting_structure": "a calculated one from the Alexandria database"}, "ground_state": {"method": "r²SCAN+rVV10", "program": "dft", "energy_above_hull_meV_per_atom": 90, "magnetic_order": "none"}, "notes_on_the_results": {"notes": ["The free electrons' plasma energy is 1.90 eV (1.6 along a, 0.7 along b and 2.8 along c). The plasmon is given for light polarised along c, where the crystal conducts best. With the transitions between bands, the lowest plasmon lies at 0.79 eV, where that polarisation's ε₁ rises through zero and ε₂, with the free electrons' part, is 1.9. By axis, the lowest plasmons are: none under 8 eV (a zero at 0.46 eV is too damped) along a, none under 8 eV (a zero at 0.19 eV is too damped) along b and 0.79 eV along c.", "Up to 8 eV, the mean ε₂ of the transitions between bands has local peaks of 9.6 at 2.0 eV and 13 at 3.2 eV. For light polarised along c, the ε₂ of the transitions between bands first reaches 1 at 0.87 eV. It stays under 1 from the plasmon up to 0.87 eV, which is a clear window of 0.08 eV, less than the transitions are smeared by.", "At 633 nm, by axis, ε is 6.9 + 3.8i along a, 9.4 + 9.3i along b and 6.6 + 16i along c. Depending on the polarisation, it reflects 24% along a, 36% along b and 45% along c, a contrast of 21 points.", "Between 0.5 and 5 eV, a small sphere of it in water absorbs with its most prominent peak at 0.72 eV, where its cross-section for each volume is 11 μm² per μm³ and ε is −3.1 + 2.2i for the polarisation that absorbs most. By 5 eV that cross-section has risen further, to 124. The sphere's plasmon needs ε₁ near −3.5 and a small ε₂.", "From 0.3 eV, the lowest energy that is looked at, to 0.74 eV the crystal is hyperbolic: ε₁ is negative for one polarisation and positive for another, and in both larger in size than ε₂. The loss matters least at 0.55 eV, where ε is 3.2 + 2.2i along a, 6.5 + 2.2i along b and −14 + 4.9i along c. Its upper end is set by the negative ε₁, and just beyond it ε is −1.7 + 2.0i along c."]}, "run_times": {"this_property": ["r²SCAN+rVV10 single point with independent-particle optics (12 atoms, 128 k-points, 208 bands, k·p interpolation between the k-points): 2.3 min on 16 vCPUs (Intel Xeon)."]}}